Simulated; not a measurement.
{"formula": "LuSI", "space_group": "Pmmn", "property": "band gap under pressure", "method": {"name": "r²SCAN+rVV10, from cells of slightly less and more volume with the shape and atoms relaxed, at 0 K", "program": "dft", "known_error": "In our tests of r²SCAN on nine mostly stiff crystals without moments, the gap's dE/d ln V was on average 1.0 eV from the measured one and its dE/dP 7 meV per GPa, though a soft crystal's error per GPa can be many times that."}, "notes": ["Its molecules, chains or layers are only weakly bound to one another, so the modulus, and any slope per GPa, is rough.", "The slopes leave out spin–orbit coupling, which can change them.", "The remaining notes are on the crystal's structure and ground state.", "The gap in r²SCAN+rVV10 is typically 20 to 30% too narrow, by our tests.", "With spin–orbit coupling a gap in r²SCAN+rVV10 is usually too narrow, so it needn't be nearer the real one than the gap without."], "caution": "The crystal's structure or ground state is in some doubt; see the notes after the results.", "structure": {"origin_choice": 2, "cell": {"a": 4.053, "b": 5.239, "c": 9.077}, "sites": [["Lu", "2a", 0.25, 0.25, 0.1178], ["S", "2b", 0.25, 0.75, 0.075], ["I", "2b", 0.25, 0.75, 0.6433]], "relaxed_in": "r²SCAN+rVV10", "starting_structure": "a guess, made by putting other elements into another crystal's structure, and relaxing or resizing it with learned potentials"}, "values": {"gap_slope_with_pressure_meV_per_GPa": -164, "gap_slope_with_log_volume_eV": 2.66, "least_direct_gap_slope_with_log_volume_eV": 2.66, "hydrostatic_bulk_modulus_GPa": 16.2}, "ground_state": {"method": "r²SCAN+rVV10", "program": "dft", "energy_above_hull_meV_per_atom": 0, "band_gap_eV": 2.83, "band_gap_with_spin_orbit_eV": 2.65, "magnetic_order": "none"}, "notes_on_the_results": {"notes": ["With 2% less and more volume (steps of 0.02 in ln V), and the shape and atoms relaxed, the pressure changes by +0.36 and −0.29 GPa, which is a bulk modulus of 16.2 GPa. Each 1% of volume changes a by 0.11%, b by 0.03% and c by 0.86%.", "The r²SCAN+rVV10 gap changes by −55 meV when squeezed and by +51 meV when stretched, so dE/d ln V is 2.66 eV and dE/dP is −164.0 meV per GPa.", "The gap stays direct, so the least direct gap has nearly the same slope.", "The remaining notes are on the crystal's structure and ground state.", "Learned potentials relaxed some other structures of this formula and put them higher, and DFT didn't calculate them, so one may still be lower."]}, "run_times": {"this_property": ["r²SCAN+rVV10 relaxation in a fixed cell, 6 runs (6 atoms, 210 k-points): from 7 s (1 step) to 15 s (4 steps) on 16 vCPUs (Intel Xeon), summing to 67 s.", "r²SCAN+rVV10 single point with band energies, 3 runs (6 atoms, 48 k-points, bands at 58 k-points): 21 to 22 s each on 4 vCPUs (Intel Xeon), summing to 65 s.", "Together these used 22 vCPU-minutes."]}}